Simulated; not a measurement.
{"formula": "Ba5Ga2Sb", "space_group": "I4/mcm", "property": "electric field gradients and quadrupole couplings", "method": {"name": "r²SCAN", "program": "dft", "known_error": "In our tests on 74 crystals, none a known magnet or with a U, 83 quadrupole couplings lay typically 10% from the measured ones, but small ones can be far off, and in four salts with nearly degenerate d orbitals Fe's Mössbauer splittings were mostly 1.6 to 3 times too large."}, "notes": ["The gradients are for atoms at rest. Vzz is the tensor's principal value of largest size. A coupling is the size of eQVzz/h, for the isotope's tabulated quadrupole moment Q (Stone, IAEA, INDC(NDS)-0833, 2021). A site's number counts its element's sites in the structure's order.", "Spin–orbit coupling is left out, which can move the gradients at and beside Sb. In our tests it moved some heavy elements' by next to nothing, and Bi's in Bi₂Se₃ by over half.", "The gradients are those of the magnetic state, whose order, uneven filling of the orbitals or slight distortion can give a site a gradient or an asymmetry that the structure's symmetry forbids. Where it makes a site's atoms differ, the largest is given. An NQR line leaves out the hyperfine field of that order, which would split it."], "caution": "Some of these results are doubtful; see the notes after them.", "values": {"sites": {"Ba1": {"Vzz_1e21_V_per_m2": 7.83, "asymmetry": 0.0, "isotope": "137Ba", "quadrupole_coupling_size_MHz": 44.7, "highest_NQR_line_MHz": 22.3}, "Ba2": {"Vzz_1e21_V_per_m2": -3.42, "asymmetry": 0.76, "isotope": "137Ba", "quadrupole_coupling_size_MHz": 19.5, "highest_NQR_line_MHz": 10.7}, "Ga": {"Vzz_1e21_V_per_m2": -3.41, "asymmetry": 0.81, "isotope": "69Ga", "quadrupole_coupling_size_MHz": 14.1, "highest_NQR_line_MHz": 7.79}, "Sb": {"Vzz_1e21_V_per_m2": 5.6, "asymmetry": 0.0, "Vzz_axis": "along c", "isotope": "121Sb", "quadrupole_coupling_size_MHz": 73.6, "highest_NQR_line_MHz": 22.1}}}, "structure": {"cell": {"a": 8.947, "c": 16.24}, "sites": [["Ba", "4c", 0, 0, 0], ["Ba", "16l", 0.1781, 0.6781, 0.1434], ["Ga", "8h", 0.3983, 0.8983, 0], ["Sb", "4a", 0, 0, 0.25]], "relaxed_in": "r²SCAN", "starting_structure": "a calculated one from the Alexandria database"}, "ground_state": {"method": "r²SCAN", "program": "dft", "energy_above_hull_meV_per_atom": 0, "magnetic_order": "ferromagnetic", "kind_of_order_is_decided_in_this_method": false}, "notes_on_the_results": {"notes": ["By Löwdin's projections, Sb's p orbital along the axis of Vzz holds 1.30 electrons, and the two across it 1.33 each on average. These counts move charge from anions to cations, so they compare only between sites with like neighbours, and to about 0.03 electron. In our tests an imbalance of under 0.2 electron followed the gradient poorly.", "At Ba1, Ba2 and Ga, a coarser mesh of k-points may change the gradient by up to a quarter, or by 0.04 × 10²¹ V/m² where it is small.", "Where the asymmetry is near 1, Vzz's sign and axis say little.", "The remaining notes are on the crystal's structure and ground state.", "The magnetic order is undecided, since the lowest states are too close to rank with confidence. DFT often gives a metal weak moments that the real one lacks, so this one's may not be real."]}, "run_times": {"this_property": ["r²SCAN single point with electric field gradients, 2 runs (16 atoms, spin-polarised): 45 s (147 k-points) and 78 s (288 k-points) on 16 vCPUs (AMD EPYC).", "r²SCAN single point (16 atoms, 147 k-points, spin-polarised): 47 s on 16 vCPUs (AMD EPYC).", "Together these used 45 vCPU-minutes."]}}